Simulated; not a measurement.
{"step": "Rh(CH2CHCH2)(CO)2* → Rh(CH2CHCH2)(CO)* + CO*", "covered_by": "Rh*, 16 in the cell, or 15.8 a nm²", "face": "RhAl(110)", "about": "Part of a network of reactions for the thermal atomic layer deposition of RhAl on itself. The slab was cut from the crystal at rev-vdW-DF2's lattice (a = 2.990 Å), and is 6.4 Å thick, with its lowest 50% of atoms held and Al and Rh outermost. In rev-vdW-DF2 it had the lowest surface energy of 8 endings of 5 low-index faces that aren't polar, each in its smallest cell, at chemical potentials midway between those of the film's equilibria with its two neighbouring solids. In rev-vdW-DF2's tests of this slab with Cl, CO and an adatom, a finer k-mesh than the energies' moved an energy of adsorption by up to 0.04 eV (2.3%), a wider cell (where the site was the same) by 0.009 eV (0.5%), and more held layers by 0.06 eV (3.7%), where the percentages are of those energies' mean size.", "method": "Plane-wave PAW DFT in our DFT code. rev-vdW-DF2 made the structures and vibrations, from starts that learned potentials proposed, and r²SCAN+rVV10, optB88-vdW and RPBE are single points on those structures. optB88-vdW is close kin to rev-vdW-DF2, so their agreement shows little. RPBE has no dispersion, so it binds large fragments too weakly, to the slab and to each other. A star marks what is adsorbed. Energies are electronic, with no zero-point energy unless they say so. PET-MAD ran with D3 dispersion. The slab is Al32Rh32, with its lowest 32 atoms held, in a cell of 1.01 nm² by 27.5 Å, with a dipole correction. Its k-mesh is 2×2 shifted for structures and 3×3 for energies, which are extrapolated from a Gaussian smearing of 0.2 eV. Each energy had a search for lower electronic states. rev-vdW-DF2's also tested for a magnet, and the other methods have spin only where it found one. In a bond or a structure the slab's atoms are marked (s) and the layer's (l), and z is from the slab's highest atom under the layer alone. Atoms count as bonded within 1.22 times the sum of their covalent radii plus 0.1 Å, and hollows of different stacking aren't told apart. Wavenumbers are with the slab held still, so by the reduced mass the stretch of a bond to one of its atoms is too low, by up to about half where that atom is much the lighter. The layer is held still too, so the stretch of a heavy atom's bond to one of its light atoms can be several times too low. The layer serves as the surface. Its atoms stay near their places in the lowest arrangement found in which all touch the slab, and none of the slab's moves by over about 1.8 Å. Each energy is taken against that layer alone. Whatever the equation names is added to the whole layer. Whether such a layer would form, or last at a process's temperature, isn't tested here. Each reactant and product is at its lowest found, in a cell of its own with the whole layer.", "the_layer_alone_in_rev-vdW-DF2": {"copies_by_their_bonds": {"Rh to 1 Al and 2 Rh": 6, "Rh to 2 Al and 1 Rh": 6, "Rh to 2 Al and 2 Rh": 4}, "contacts_of_bonding_length_between_copies": {"Rh–Rh": 44}}, "search": "The learned potential PET-MAD began 18 scans and 40 guesses with the bonds half made, and refined the lowest. DFT tried 3 of its lowest paths, and a lower one may exist. Moves between sites are taken to be faster than the step.", "known_errors": ["Against 15 barriers of small molecules on Ru, Rh, Ir and NiAl, derived from measurements (three are those of functionals that match molecular beams, one of them RPBE), the mean absolute error was 0.41 eV (46% of the mean size) in rev-vdW-DF2, 0.50 (55%) in r²SCAN+rVV10, 0.35 (39%) in optB88-vdW and 0.16 (18%) in RPBE. On average rev-vdW-DF2 put the 7 from the gas 0.56 eV (77%) too low, the 5 splittings on the surface 0.29 eV (31%) too low and the 3 recombinations 0.28 eV (22%) too high. In rev-vdW-DF2, 29 differences between them of over 0.2 eV (0.87 on average) were 58% off, and 86% had the right sign. So rev-vdW-DF2 missed our pass mark (0.2 eV and 25%, with differences under 50% off and 85% right in sign). RPBE met it. Trends between faces are barely tested. No measured case had a halogen, a precursor or a large ligand, or was on Mo or a silicide.", "In all 26 whole reactions that were checked against tabulated enthalpies (of metal halides, carbonyls and RuO₄), all four methods put the way from the gaseous precursor to the film too far uphill, by a mean 1.6 to 1.9 eV a molecule (47% to 57% of the mean size). Their spread doesn't show this error, and how it's shared among the steps is unknown.", "That check is of clean faces. Among spectators only two values were checked, water's binding among O on Ru and CO's barrier to burning among O on Rh (with 0.44 of a layer, against the measured 0.5), and the mean absolute error was 0.18 eV (20% of the mean size) in rev-vdW-DF2, 0.33 (37%) in r²SCAN+rVV10, 0.18 (21%) in optB88-vdW and 0.27 (30%) in RPBE. These are too few for a pass.", "A lower arrangement may exist. A fragment that is no step's reactant has seldom had such a start.", "Of 161 random states and tops on covered faces, a search twice as long from another seed found one lower by over 0.1 eV for 29 (18%), by 1.12 eV at most, and only a higher one for 25. It found one for 1 of the 2 that had none.", "In 14 random cases with no spin in the narrower cells, VASP's r²SCAN+rVV10 gave the saddles' heights over their two ends within 0.008 eV of this program's on average (1.0% of their mean size), and 0.04 eV at worst."], "outcome": "The top is a saddle that was converged on DFT's forces, with a negative curvature along its mode. DFT relaxations from its two sides gave the structures before and after it. Those could stop at 0.05 eV/Å, so either may be a shelf and no true minimum. The Rh–C distance is already 2.65 Å in the minimum before this saddle, which is past what counts as a bond. DFT also followed that first stretch, and its top lies 0.01 eV lower in rev-vdW-DF2, though that is no converged saddle.", "top_above_the_reactants_eV": {"covered": {"rev-vdW-DF2": 0.15, "r²SCAN+rVV10": 0.17, "optB88-vdW": 0.12, "RPBE": 0.04, "range": "0.13 eV, 108% of their mean size (0.05 eV without RPBE)"}, "clean": {"rev-vdW-DF2": 0.28, "r²SCAN+rVV10": 0.27, "optB88-vdW": 0.26, "RPBE": 0.2}}, "top_above_the_free_molecule_eV": {"covered": {"rev-vdW-DF2": -3.58, "r²SCAN+rVV10": -4.07, "optB88-vdW": -3.54, "RPBE": -1.91, "range": "2.16 eV, 66% of their mean size (0.53 eV without RPBE)", "signs": "agree"}, "clean": {"rev-vdW-DF2": -2.67, "r²SCAN+rVV10": -3.05, "optB88-vdW": -2.63, "RPBE": -1.27}}, "rise_of_the_top_from_the_clean_face_eV": {"rev-vdW-DF2": -0.91, "r²SCAN+rVV10": -1.01, "optB88-vdW": -0.91, "RPBE": -0.64, "range": "0.37 eV, 43% of their mean size (0.10 eV without RPBE)", "signs": "agree"}, "rates": {"about": "By transition-state theory, at kT/h over the highest in free energy of the top and the two sides, with no tunnelling, diffusion or count of equivalent paths. Where two fragments meet, a constant is per site, and is to be multiplied by both coverages. The adsorbate's atoms vibrate harmonically on a rigid slab, with imaginary modes and those under 50 cm⁻¹ raised to that, which understates the entropy of what is loosely bound. They leave out the layer's own vibrations and the entropy of its arrangements. The products apart have no energy here, so no rise to them is counted.", "°C": [200, 300, 400], "forward": {"rev-vdW-DF2_zero_point_change_to_the_top_eV": -0.02, "rev-vdW-DF2_prefactor_over_the_top_at_300_°C_per_s": "1.9e+13", "log10_rate_constant_per_s": {"rev-vdW-DF2": [11.8, 12.1, 12.3], "r²SCAN+rVV10": [11.7, 12.0, 12.2], "optB88-vdW": [12.1, 12.4, 12.5], "RPBE": [13.0, 13.1, 13.1], "range": [1.3, 1.1, 0.9], "range_without_RPBE": [0.4, 0.4, 0.3]}}, "from_the_gas": {"about": "Of an ideal gas that is trapped at every collision, and then either leaves or takes this step, on 15 sites a nm².", "collisions_per_site_and_s_at_10_Pa": [5700.0, 5200.0, 4800.0], "log10_chance_per_collision": {"rev-vdW-DF2": [0.0, 0.0, 0.0], "r²SCAN+rVV10": [0.0, 0.0, 0.0], "optB88-vdW": [0.0, 0.0, 0.0], "RPBE": [0.0, 0.0, 0.0], "range": [0.0, 0.0, 0.0], "range_without_RPBE": [0.0, 0.0, 0.0]}}}, "in_rev-vdW-DF2": {"apart": {"Rh(CH2CHCH2)(CO)2*": "Rh to 4 Rh; C to 1 Rh; C to 2 Rh"}, "along_the_path": {"before": {"eV_against_the_top_on_the_structures_mesh": -0.01, "parting_Rh1–C12_Å": 2.65, "bonded": "Rh to 4 Rh; C to 1 Rh (×2)"}, "top": {"eV_against_the_top_on_the_structures_mesh": 0.0, "parting_Rh1–C12_Å": 2.98, "bonded": "Rh to 4 Rh; C to 1 Rh (×2)"}, "after": {"eV_against_the_top_on_the_structures_mesh": -0.37, "parting_Rh1–C12_Å": 3.52, "bonded": "Rh to 4 Rh; C to 1 Rh; C to 3 Rh"}}, "at_the_top": {"bonds_to_the_slab_Å": {"Rh1–Rh(l)": [2.62, 2.7, 2.72, 2.73], "C10–Rh(l)": [1.93], "C12–Rh(l)": [1.85]}, "own_bonds_Å": {"Rh1–C2": 2.16, "Rh1–C5": 2.13, "C2–C5": 1.42, "Rh1–C7": 2.18, "C5–C7": 1.42, "Rh1–C10": 2.03, "C10–O11": 1.18, "C12–O13": 1.16}, "bader_charge_e": -0.17, "bader_charges_e": {"Rh1": 0.28, "C2": -0.13, "C5": -0.05, "C7": -0.09, "C10": 0.84, "O11": -1.09, "C12": 0.91, "O13": -1.11}, "work_function_eV": {"the_layer_alone": 5.35, "with_it": 5.05}, "wavenumbers_cm-1": "54i 38 45 64 70 90 106 115 146 217 258 344 357 371 381 390 420 431 439 501 697 744 887 902 918 947 1000 1181 1205 1369 1440 1467 1805 1935 2995 3001 3057 3106 3110", "structure_Å": "Rh1 0.00 0.00 3.99; C2 1.31 1.02 5.37; H3 2.28 1.06 4.86; H4 0.96 1.96 5.79; C5 0.86 -0.22 5.92; H6 0.12 -0.24 6.73; C7 1.17 -1.39 5.20; H8 0.69 -2.34 5.47; H9 2.12 -1.48 4.66; C10 -1.64 -1.18 4.15; O11 -2.23 -1.56 5.11; C12 -1.89 2.30 3.97; O13 -2.08 2.70 5.04; Rh(l) -1.66 -1.18 2.22; Rh(l) 1.14 1.61 2.10; Rh(l) -1.50 1.54 2.32; Rh(l) 1.00 -1.07 1.82"}}, "doubts": ["Some of these results are doubtful; see the notes after them."], "notes_on_the_results": {"doubts": ["On PET-MAD 13 of 112 starts of Rh(CH2CHCH2)(CO)2* broke up, so it may split as it lands. Its state is only the lowest that stayed whole."]}, "run_times": ["a search for a fragment's layers with the learned potential PET-MAD (88 atoms): 1,387 s on 16 vCPUs (AMD EPYC).", "anneals by molecular dynamics, and relaxations with a learned potential, and not DFT (80 atoms): 131 s on one shared H100.", "relaxations with a learned potential, and not DFT (80 atoms): 2 s on one shared H100.", "rev-vdW-DF2 relaxation of a slab in our DFT code, 5 runs (80 atoms): 57 to 222 s each on 16 vCPUs (AMD EPYC, Intel Xeon).", "rev-vdW-DF2 single point on a slab in our DFT code, with a search for lower electronic states, 4 runs (80 to 93 atoms): 17 to 428 s each on 16 vCPUs (AMD EPYC, Intel Xeon).", "a search for a fragment's poses with the learned potential PET-MAD (93 atoms): 1,495 s on 16 vCPUs (AMD EPYC).", "a search for a step's saddles with the learned potential PET-MAD (93 atoms): 840 s on 16 vCPUs (Intel Xeon).", "rev-vdW-DF2 search for a saddle and its ends in our DFT code, with the learned potential PET-MAD choosing the steps, 2 runs (93 atoms): 263 to 865 s each on 16 vCPUs (AMD EPYC).", "r²SCAN+rVV10 single point on a slab in our DFT code, with a search for lower electronic states, 2 runs (80 to 93 atoms): 136 to 242 s each on 16 vCPUs (AMD EPYC, Intel Xeon).", "optB88-vdW single point on a slab in our DFT code, with a search for lower electronic states, 2 runs (80 to 93 atoms): 35 to 110 s each on 16 vCPUs (AMD EPYC, Intel Xeon).", "RPBE single point on a slab in our DFT code, with a search for lower electronic states, 2 runs (80 to 93 atoms): 33 to 35 s each on 16 vCPUs (AMD EPYC).", "rev-vdW-DF2 force constants of an adsorbate by finite differences in our DFT code, 3 runs (93 atoms): 458 to 1,251 s each on 16 vCPUs (Intel Xeon)."]}